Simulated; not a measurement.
{"formula": "TlCdMoF6", "space_group": "P-31c", "property": "magnetic ground state among collinear orders", "method": {"name": "r²SCAN+U (U = 2.7 eV on Mo)", "program": "dft", "known_error": "On oxides and halides with a U in our tests, it told rightly whether a magnet has a net moment or is an antiferromagnet in 158 of 184, missed measured ordered moments by 0.3 μB on average, and gave an order to 10 of 11 that really have none. Its competing phases and elements may have used any of our builds. Put on one zero, their energies agreed within 0.13 meV per atom in nine of ten, but about one magnetic run in fifty ended in another state."}, "notes": ["The moments are spins alone, and a site's is that within a sphere whose radius is about 0.4 of its atom's shortest bond. That holds only a third to three quarters of a 4d or 5d ion's spin.", "The values with spin–orbit coupling rest on a further run, with no atom moved and the spins started along c. All the others leave it out.", "The gap in r²SCAN+U may be too narrow, but a U on Mo or W can also open a gap in a crystal that is really a metal."], "caution": "Some of these results are doubtful; see the notes after them.", "values": {"magnetic_order": "ferromagnetic", "kind_of_order_is_decided_in_this_method": false, "net_moment_μB_per_formula_unit": 3.0, "magnetisation_T": 0.21, "site_moments_μB": {"Mo": 1.77}, "with_spin_orbit": {"sizes_of_spin_moments_μB": {"Mo": 1.76}, "net_spin_moment_μB_per_formula_unit": 3.0}, "without_it_on_the_same_k_points": {"sizes_of_spin_moments_μB": {"Mo": 1.77}, "net_spin_moment_μB_per_formula_unit": 3.0}, "list_of_orders": [{"order": "spins opposed in 2/3 of the Mo–Mo pairs at 5.85 Å and 2/3 at 6.63 Å", "energy_meV_per_magnetic_atom": -0.1}, {"order": "spins opposed in 2/3 of the Mo–Mo pairs at 5.85 Å and half at 6.63 Å", "energy_meV_per_magnetic_atom": -0.1}, {"order": "spins opposed in 2/3 of the Mo–Mo pairs at 5.85 Å and 1/3 at 6.63 Å", "energy_meV_per_magnetic_atom": -0.1}, {"order": "parallel spins", "energy_meV_per_magnetic_atom": 0}]}, "structure": {"cell": {"a": 5.847, "c": 11.402}, "sites": [["Tl", "2b", 0, 0, 0], ["Cd", "2c", "1/3", "2/3", 0.25], ["Mo", "2d", "2/3", "1/3", 0.25], ["F", "12i", 0.0218, 0.3799, 0.6531]], "relaxed_in": "r²SCAN+U (U = 2.7 eV on Mo)", "starting_structure": "a calculated one from the Alexandria database"}, "ground_state": {"method": "r²SCAN+U", "program": "dft", "energy_above_hull_meV_per_atom": 41}, "notes_on_the_results": {"notes": ["By their coarse meshes of k-points, the list's energies can be several meV off.", "The lowest orders that were compared lie within 1 meV per magnetic atom of each other, so in this method the crystal would order only below about 10 K, if at all, unless other pairs of spins couple more strongly.", "The magnetic order is undecided, since the lowest states are too close to rank with confidence. One of them has opposed spins and no net moment, and the values are for another.", "This is the lowest state found from seven collinear starts. The list's distances and energies, per Mo, are from rougher runs with fewer k-points, on the structure relaxed from parallel spins. The differences below zero are too small for those runs to tell, and the lowest had no final run. The gap depends on the order: in r²SCAN+U and on the same k-points, another state, with opposed spins and no net moment, has a gap that is 0.11 eV wider. The list leaves out further states, from 0.0 up."]}}